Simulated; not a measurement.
{"conductor": "CoSi2 (fluorite)", "boundary": "Σ3 (112)[1-10] symmetric tilt boundary", "disorientation_deg": 60, "series": ["The resistance of grain boundaries in CoSi2 (fluorite): symmetric tilt about [1-10]", "The resistance of grain boundaries in CoSi2 (fluorite): symmetric tilt about [-111]", "The resistance of grain boundaries in CoSi2 (fluorite): the misorientation of the (111) twin, on other planes through [1-10]", "The resistance of the Σ3 (112)[1-10] symmetric tilt boundary in cubic conductors"], "method": "Landauer transmission at zero bias between two semi-infinite perfect crystals, from plane-wave PAW DFT in our DFT code, in r²SCAN, PBEsol and LAK (the meta-GGA of Lebeda, Aschebrock and Kümmel), all on one structure. The junction's potential comes from a slab of 135 atoms, with about 15 Å or more of each crystal, k-points that span 38 Å or more, a Gaussian smearing of 0.1 eV and no search for lower electronic states. The program then solved that slab again with Fermi–Dirac occupations at 300 K, on k-points that it chose for an error of 1% in the resistance (120 inequivalent ones in r²SCAN, where the table of runs counts the first run's). Each crystal's potential comes from a bulk run of its own. The plane waves fade out smoothly around 510 eV in r²SCAN, 390 eV in PBEsol and 570 eV in LAK. The conductance per area, G, is averaged over the electrons' energies at 300 K, with the atoms at rest, and is summed over 369 inequivalent k-points in r²SCAN, which the program refined. With G₁ and G₂ the perfect crystals' ballistic conductances, the specific resistance is 1/G − (1/G₁ + 1/G₂)/2, a formula that takes the arriving electrons' directions to be randomised. 1 fΩ m² is 10⁻¹⁵ Ω m².", "structure_found_by": "The clean boundary is flat, ordered and at 0 K. 869 trials on interatomic potentials, ranked by the learned potential PET-MAD, proposed its forms, at the crystal's own composition. r²SCAN relaxed the best in a periodic bicrystal, whose boundaries are about 12 Å apart, and this is the lowest that ended soundly, or the simplest that ties with it. It was then set between two perfect crystals at r²SCAN's lattice, which were held at the offset of that bicrystal's grains, and r²SCAN relaxed the 19 Å between them again, in a slab with about 7 Å or more of each.", "tests": "On 15 ordered grain boundaries in 11 conductors, 25 Å of each crystal in the slab changed the resistance by at most 0.5%. Relaxing a region about 10 Å thicker around each of those boundaries changed its resistance by at most 2%. As a second code, SIESTA with TBtrans repeated 200 of our smaller ordered boundaries in PBEsol, on the same structures and by the same formula. Of those, 95 had a guest, and 183 were drawn at random. It gave no result on 2 more. Our DFT code's whole resistance differed from SIESTA's by a median 1.3%, and by at most 20%.", "lab_check": "We found no usable measurement of the resistance of a boundary or fault in such a compound. On elemental metals' clean boundaries this method missed its lab check, as in earlier studies, since real polycrystals resisted up to several times as much.", "results": {"r²SCAN": {"specific_resistance_fOhm_m2": 1.73, "conductance_per_fOhm_m2": 0.3371, "perfect_crystal's_ballistic_conductance_per_fOhm_m2": 0.81, "percent_of_channels_reflected": 58.4, "program's_estimate_of_the_k_sum's_error_in_the_conductance_percent": 0.7}, "PBEsol": {"specific_resistance_fOhm_m2": 1.63, "conductance_per_fOhm_m2": 0.3506, "perfect_crystal's_ballistic_conductance_per_fOhm_m2": 0.816, "percent_of_channels_reflected": 57.0, "program's_estimate_of_the_k_sum's_error_in_the_conductance_percent": 0.6}, "LAK": {"specific_resistance_fOhm_m2": 1.83, "conductance_per_fOhm_m2": 0.3259, "perfect_crystal's_ballistic_conductance_per_fOhm_m2": 0.806, "percent_of_channels_reflected": 59.6, "program's_estimate_of_the_k_sum's_error_in_the_conductance_percent": 0.8}}, "range_across_methods_as_percent_of_their_mean": 11.6, "resistivity_that_one_such_boundary_across_a_line_every_10_nm_would_add_uOhm_cm": {"r²SCAN": 17.3, "PBEsol": 16.3, "LAK": 18.3}, "copper_calculated_likewise": {"boundary": "Σ5 (210)[001] symmetric tilt boundary", "specific_resistance_fOhm_m2": {"r²SCAN": 0.142, "PBEsol": 0.14, "LAK": 0.146}, "this_boundary's_over_that": {"r²SCAN": 12, "PBEsol": 12, "LAK": 13}}, "the_boundary": {"about": "In r²SCAN, for the clean boundary in the periodic bicrystal. A bond joins unlike atoms within 2.88 Å. An atom is disturbed if its neighbours lie, as a root mean square, over a tenth of the shortest bond from their places in either grain.", "lattice_constants_A": [5.316, 5.316, 5.316], "energy_J_m2": 0.712, "excess_volume_A3_per_A2": 0.14, "repeat's_area_A2": 34.6, "the_boundary's_plane_is": "no mirror or glide plane", "disturbed_atoms_per_nm2": 43.3, "net_bonds_missing_per_nm2": 2.9, "shortest_distances_A": {"bicrystal": {"Co–Co": 2.41, "Co–Si": 2.22, "Si–Si": 2.42}, "bulk": {"Co–Co": 3.76, "Co–Si": 2.3, "Si–Si": 2.66}}}, "its_electrons": {"method": "r²SCAN", "percent_reflected_at_0.15_eV_below_the_Fermi_level_at_it_and_0.15_eV_above": [57, 59, 59], "least_and_most_Bader_charge_e": {"between_the_crystals": {"Si": [0.33, 0.63], "Co": [-1.23, -0.73]}, "in_the_lower_crystal": {"Si": 0.58, "Co": -1.16}}}, "structure": {"repeat_in_the_plane_A": [[3.7587, 0.0, 0.0], [0.0, 9.2068, 0.0]], "lower_crystal": {"fills_the_heights_below_A": 2.69, "vectors_A": [[-3.7587, 0.0, 0.0], [0.0, -9.2068, 0.0], [1.8793, -3.0689, 1.085]], "atoms_A": [["Co", 2.819, -1.185, -0.023], ["Si", 2.819, -0.418, 2.148], ["Si", 2.819, 1.116, 6.488]]}, "atoms_between_A": [["Si", 0.94, 1.109, 3.22], ["Si", 0.94, 5.714, 3.241], ["Co", 0.94, 8.016, 3.234], ["Si", 2.819, 7.248, 4.324], ["Si", 2.819, 2.646, 4.314], ["Co", 2.819, 4.943, 4.319], ["Si", 0.94, 4.181, 5.403], ["Si", 0.94, 8.771, 5.407], ["Co", 0.94, 1.869, 5.39], ["Si", 2.819, 1.101, 6.459], ["Si", 2.819, 5.708, 6.483], ["Co", 2.819, 8.007, 6.511], ["Si", 0.94, 2.66, 7.541], ["Co", 0.94, 4.961, 7.588], ["Si", 0.94, 7.251, 7.607], ["Co", 2.819, 1.881, 8.621], ["Si", 2.819, 8.772, 8.651], ["Si", 2.819, 4.175, 8.659], ["Si", 0.94, 1.105, 9.633], ["Si", 0.94, 5.63, 9.753], ["Co", 0.94, 8.037, 9.847], ["Si", 2.819, 7.147, 10.691], ["Si", 2.819, 2.491, 10.793], ["Co", 2.819, 4.864, 10.876], ["Si", 0.94, 3.873, 11.919], ["Co", 0.94, 1.477, 11.921], ["Si", 0.94, 8.294, 12.077], ["Si", 2.819, 6.52, 13.038], ["Co", 2.819, 4.247, 13.208], ["Si", 2.819, 1.932, 13.238], ["Co", 0.94, 7.33, 14.077], ["Si", 0.94, 0.459, 14.162], ["Si", 0.94, 5.005, 14.281], ["Si", 2.819, 8.05, 15.275], ["Co", 2.819, 1.133, 15.309], ["Si", 2.819, 3.471, 15.327], ["Si", 0.94, 6.561, 16.331], ["Co", 0.94, 4.241, 16.416], ["Si", 0.94, 1.933, 16.406], ["Co", 2.819, 7.299, 17.439], ["Si", 2.819, 0.397, 17.479], ["Si", 2.819, 5.006, 17.49], ["Si", 0.94, 8.062, 18.54], ["Si", 0.94, 3.463, 18.578], ["Co", 0.94, 1.157, 18.563], ["Si", 2.819, 1.94, 19.642], ["Si", 2.819, 6.55, 19.635], ["Co", 2.819, 4.242, 19.652], ["Si", 0.94, 5.018, 20.726], ["Si", 0.94, 0.411, 20.74], ["Co", 0.94, 7.319, 20.723]], "upper_crystal": {"fills_the_heights_above_A": 21.272, "vectors_A": [[3.7587, 0.0, 0.0], [0.0, 9.2068, 0.0], [-1.8793, 3.0689, 1.085]], "atoms_A": [["Co", 0.94, 10.392, 12.049], ["Si", 0.94, 9.625, 14.219], ["Si", 0.94, 8.09, 18.56]]}}, "run_times": ["r²SCAN relaxation between two leads, in our DFT code (87 atoms): 24 s on one H200.", "r²SCAN transmission in our DFT code (135 atoms): 188 s on one H200.", "PBEsol transmission in our DFT code (135 atoms): 129 s on one H200.", "LAK transmission in our DFT code (135 atoms): 201 s on one H200."]}